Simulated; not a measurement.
{"formula": "Nd3Pd6Sb5", "space_group": "Pmmn", "property": "Bader charges", "method": {"name": "r²SCAN, with Bader's analysis of the density", "program": "our DFT code", "known_error": "In our tests on ten compounds of lanthanides with 4f in the core, our DFT code's charge on the lanthanide was 0.03 to 0.08 e higher than VASP's, and no other element's differed by more."}, "notes": ["Sites are numbered by element in the order of the structure's list, and are given only where an element's atoms differ by 0.05 e or more.", "A Bader charge is not an oxidation state: in a salt it's usually smaller, and in an alloy it also counts how the atoms share the space.", "Our own script averages the atoms' charges, and gives any maximum of the density on a bond between two like atoms of a non-metal or metalloid to those atoms.", "Electrons between the atoms, as in an electride, count as an atom's unless the density has a maximum there.", "The values leave out spin–orbit coupling.", "The remaining notes are on the crystal's structure and ground state.", "Nd is calculated as trivalent, with its 4f electrons held in the core, so their moment and levels are left out. Its PAW file is pslibrary's, regenerated with an added f projector that was set by agreement with VASP.", "The ground state's values with spin–orbit coupling are our DFT code's without it, plus the changes that VASP finds in r²SCAN, since our DFT code can't add it with our PAW files that hold 4f electrons in the core."], "structure": {"origin_choice": 2, "cell": {"a": 4.447, "b": 13.443, "c": 10.211}, "sites": [["Nd", "2a", 0.25, 0.25, 0.2434], ["Nd", "4e", 0.25, 0.5765, 0.2462], ["Pd", "2b", 0.25, 0.75, 0.0138], ["Pd", "2b", 0.25, 0.75, 0.4776], ["Pd", "4e", 0.25, 0.0876, 0.9931], ["Pd", "4e", 0.25, 0.5681, 0.606], ["Sb", "2a", 0.25, 0.25, 0.8359], ["Sb", "4e", 0.25, 0.1229, 0.5218], ["Sb", "4e", 0.25, 0.5865, 0.8612]], "relaxed_in": "r²SCAN", "starting_structure": "a calculated one from the Materials Project"}, "values": {"mean_charges_e": {"Nd": 1.6, "Pd": -0.61, "Sb": -0.23}, "charges_of_unlike_sites_e": {"Pd1": -0.57, "Pd2": -0.51, "Pd3": -0.62, "Pd4": -0.66, "Sb1": -0.29, "Sb2": -0.17, "Sb3": -0.26}, "mean_basin_volumes_Å3": {"Nd": 20.5, "Pd": 20.2, "Sb": 24.5}}, "ground_state": {"method": "r²SCAN", "program": "our DFT code", "energy_above_hull_meV_per_atom": 0, "magnetic_order_without_4f_moments": "none"}, "run_times": {"this_property": ["Our DFT code, r²SCAN single point with Bader charges (28 atoms, 144 k-points): 43 s on 16 vCPUs (AMD EPYC)."]}}